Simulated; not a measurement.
{"formula": "SrGaOsO6", "space_group": "P312", "property": "Bader charges", "method": {"name": "r²SCAN, with Bader's analysis of the density", "program": "our DFT code", "known_error": "In our tests on over 100 crystals, our DFT code's and VASP's mean charges of an element differed by 0.01 e in the median, and by about 0.3 e at most, in perchlorates, where our DFT code's match a calculation with all the electrons."}, "notes": ["A Bader charge is not an oxidation state: in a salt it's usually smaller, and in an alloy it also counts how the atoms share the space.", "Our own script averages the atoms' charges, and gives any maximum of the density on a bond between two like atoms of a non-metal or metalloid to those atoms.", "The values leave out spin–orbit coupling.", "The remaining notes are on the crystal's structure and ground state.", "The ground state's two gaps alone don't show whether spin–orbit coupling has inverted the bands.", "The magnetic orders were compared without spin–orbit coupling, which is strong on Os, and can change which is lowest.", "r²SCAN can choose the wrong magnetic order, or give one to a crystal that really has none."], "caution": "The crystal's structure or ground state is in some doubt; see the notes after the results.", "values": {"mean_charges_e": {"Sr": 1.72, "Ga": 2.01, "Os": 2.77, "O": -1.08}, "mean_basin_volumes_Å3": {"Sr": 17.8, "Ga": 7.0, "Os": 9.5, "O": 14.6}}, "structure": {"cell": {"a": 5.162, "c": 5.289}, "sites": [["Sr", "1a", 0, 0, 0], ["Ga", "1d", "1/3", "2/3", 0.5], ["Os", "1f", "2/3", "1/3", 0.5], ["O", "6l", 0.3956, 0.0123, 0.7029]], "relaxed_in": "r²SCAN", "starting_structure": "a calculated one from the Alexandria database"}, "ground_state": {"method": "r²SCAN", "program": "our DFT code", "energy_above_hull_meV_per_atom": 36, "magnetic_order": "antiferromagnetic"}, "notes_on_the_results": {"notes": ["The remaining notes are on the crystal's structure and ground state.", "Without a U, the gap in r²SCAN of a compound with moments on an open d shell can be several times too narrow."]}, "run_times": {"this_property": ["Our DFT code, r²SCAN single point with Bader charges (18 atoms, 500 k-points, spin-polarised): 1.8 min on 16 vCPUs (Intel Xeon)."]}}